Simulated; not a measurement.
{"formula": "MnTe", "space_group": "F-43m", "property": "refractive index and optical absorption", "method": {"name": "r²SCAN+rVV10 by independent particles, moved to HSE06's gap, without excitons, local fields, phonons or spin–orbit coupling", "program": "dft", "known_error": "We have no test on magnets, and in our tests on 54 other crystals with direct gaps over 1.2 eV, it missed the refractive index measured below the gap by 3% on average."}, "notes": ["In a magnet one shift for all transitions is crude, and those within an ion's own shell, which colour many such crystals, are missing. Its magnetic order, with its orbitals, has less symmetry than the given structure, and so adds to any difference between polarisations. Domains, or warmth, would average that part out. If p, d or f levels of Te form a band edge, spin–orbit coupling mixes them, which can brighten a weak or forbidden transition, though not one that parity forbids.", "The onsets share the error of HSE06's gap. In our tests on eight chalcogenides of divalent manganese, HSE06 missed the measured gap by 0.3 eV on average, and was about 1 eV too narrow in the one oxide.", "The remaining notes are on the crystal's structure and ground state.", "Without a U, the gap in r²SCAN+rVV10 of a compound with moments on an open d shell can be several times too narrow.", "With spin–orbit coupling a gap in r²SCAN+rVV10 is usually too narrow, so it needn't be nearer the real one than the gap without.", "r²SCAN+rVV10 can choose the wrong magnetic order, or give one to a crystal that really has none."], "caution": "Some of these results are doubtful; see the notes after them.", "structure": {"cell": {"a": 6.272}, "sites": [["Mn", "4a", 0, 0, 0], ["Te", "4c", 0.25, 0.25, 0.25]], "relaxed_in": "r²SCAN+rVV10", "starting_structure": "a calculated one from the Open Quantum Materials Database"}, "values": {"refractive_index_at_long_wavelengths": 2.52, "electronic_permittivity": 6.36, "refractive_index_at_589_nm": 2.74, "abbe_number": 8.2, "onset_of_direct_absorption_at_1_per_μm_eV": 3.11, "onset_above_band_gap_eV": 0.32, "onset_of_direct_absorption_at_10_per_μm_eV": 3.29, "direct_absorption_at_589_nm_per_μm": 0, "efficiency_of_an_ideal_solar_cell_0.5_μm_thick_by_direct_absorption_percent": 3.6}, "measured": ["Measured on MnTe (hexagonal, P63/mmc): electronic permittivity 11.5 (single crystal, 300 K, unpolarised light, Kramers-Kronig of IR reflectance).", "Measured on MnTe (P63/mmc): refractive index 3.26 (at 589 nm)."], "ground_state": {"method": "r²SCAN+rVV10", "program": "dft", "energy_above_hull_meV_per_atom": 29, "magnetic_order": "antiferromagnetic"}, "notes_on_the_results": {"notes": ["Every transition is moved up by 0.85 eV, which makes the least direct gap 2.79 eV, as in HSE06. That is also its band gap.", "The transition across r²SCAN+rVV10's least direct gap is forbidden or nearly so: its Kane energy 2|p|²/m is under 0.01 eV. The first transition at that point whose mean Kane energy is 1 eV or more lies 1.30 eV higher.", "Direct absorption that is under 1 per μm, but can still matter in a thick piece, begins at the least direct gap of 2.79 eV.", "The polarisations' onsets lie close together: their spread, from where one reaches 1 per μm to where all do, is 0.02 eV.", "Up to 10 eV, the mean ε₂, smoothed, has peaks of 10 at 3.8 eV, 11 at 4.5 eV and 8.2 at 6.8 eV.", "Sunlight (AM1.5G) offers 3.1 mA/cm² above the band gap of 2.79 eV, of which a film 500 nm thick on a mirror, with no reflection at its front, absorbs 1.6. With only the radiative loss of a perfect absorber with that gap, a film's efficiency would be 3.6%.", "The order of its spins splits polarisations that the given structure makes alike, so the spread of the onsets is unsure, and the birefringence may owe something to that order.", "Spin–orbit coupling, which is left out, narrows the band gap by an estimated 0.15 eV, and may move the onsets by as much. The Abbe number would be lower, with the edge so near to blue light.", "The remaining notes are on the crystal's structure and ground state.", "The crystal lies 29 meV per atom above another structure of this formula, one from our own calculations in space group P4/nmm.", "Another structure of this formula, a measured one (COD 1537607) in space group P6_3/mmc, lies 17 meV per atom below the crystal.", "In its magnetic order, a distortion strains the crystal by up to 0.4%, which is averaged out in the structure that is given."]}, "run_times": {"this_property": ["HSE06 single point with band energies (8 atoms, 32 k-points, bands at 3 k-points, spin-polarised): 29 s on 16 vCPUs (AMD EPYC).", "r²SCAN+rVV10 single point with independent-particle optics, 2 runs (8 atoms, 216 k-points, spin-polarised): 59 s (1 k-point for the optics, 36 empty bands) and 15 min (64 empty bands) on 4 vCPUs (AMD EPYC).", "Together these used 72 vCPU-minutes."]}}